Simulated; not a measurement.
{"formula": "TiFeIn5", "space_group": "P4/mmm", "property": "altermagnetism and spin splitting", "method": {"name": "r²SCAN", "program": "dft", "known_error": "Its classing of a given order agreed with a second analysis for all 137 antiferromagnets in our tests, so it is as sure as the calculated order and structure."}, "notes": ["In the calculated order, spins are opposed in all of the Fe–Fe pairs at 4.46 Å and in none at 6.31 Å. The real crystal's pattern can be another.", "The remaining notes are on the crystal's structure and ground state.", "r²SCAN puts the magnetic metals Cr, Fe and Co too low in energy beside many of their compounds, so one that has been made can seem unstable, most of all where that element is among its competing phases.", "r²SCAN can give a metal moments that are too large, or that the real one lacks, and can choose the wrong order."], "caution": "The crystal's structure or ground state is in some doubt; see the notes after the results.", "structure": {"cell": {"a": 4.463, "c": 7.301}, "sites": [["Ti", "1a", 0, 0, 0], ["Fe", "1b", 0, 0, 0.5], ["In", "1c", 0.5, 0.5, 0], ["In", "4i", 0, 0.5, 0.2927]], "relaxed_in": "r²SCAN", "starting_structure": "a guess, made by putting other elements into a known structure and scaling its cell"}, "values": {"is_altermagnet": false, "largest_spin_moment_within_a_sphere_μB": 2.44}, "ground_state": {"method": "r²SCAN", "program": "dft", "energy_above_hull_meV_per_atom": 130, "magnetic_order": "antiferromagnetic"}, "notes_on_the_results": {"notes": ["It isn't an altermagnet, since a translation takes one spin's atoms to the other's, which makes the two spins' bands the same at every k-point. None of the orders that were searched is one.", "The remaining notes are on the crystal's structure and ground state.", "In its magnetic order, a distortion shifts atoms by up to 0.02 Å, which is averaged out in the structure that is given."]}}